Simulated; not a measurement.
{"material": "amorphous SiO₂/largely crystalline HfO₂ with an oxide layer of 50% Sn and 50% Sr", "family": "dipole layers between amorphous silica and largely crystalline hafnia", "design": {"dopant": "Sr", "codopant": "Sn", "share": 50}, "added_cations_1e14_per_cm2": {"Sn": 3.63, "Sr": 3.63}, "method": "Learned potentials made this structure. NEP89 quenched the two films, and PET-MAD relaxed them, and then, with every mass set to 25 u, melted the middle of the stack at 5000 K, held it at 3200 K for 4.5 ps, cooled it to 1400 K in 9 ps and then to 100 K, and relaxed it. r²SCAN at 500 eV (PAW, Γ point, dipole correction) then relaxed it for up to 12 steps, towards 0.12 eV/Å. Atoms tagged 0 stayed where the potentials put them, and those tagged 2 moved as one body. The undoped stacks' and crystalline oxides' values were calculated beforehand in the DFT code, with the same PAW files. A threshold shift is the vacuum step of a blank, which is the same stack with a layer of HfO₂, less this stack's.", "check_against_measurements": "This method missed its check: for six elements, differences between mean shifts were 0.32 V off, where 0.25 was allowed and predicting no change gives 0.44. That supports a large change's direction, and not its size. The other quantities are unchecked. No measured shift was compared for Sn. Measured with Sr alone, in other stacks: the most negative of five caps of unknown dose (Kirsch et al., Applied Physics Letters, 2008), whose shifts were 0.25 to 0.6 V in size (Sivasubramani et al., VLSI Symposium 2007).", "limits": "There is no silicon channel, gate metal or fixed charge, and the layer was put at the interface by hand. The potentials have no explicit long-range electrostatics. PET-MAD's energies favour large dipoles more than r²SCAN's do, so it probably exaggerates differences between layers. The slab's free faces can set its gap. The melt's height is fixed by an assumed volume for each oxide, which the added thickness mostly repeats.", "note": "This is one small glass. Its step scatters from glass to glass by 0.6 to 1.2 V, depending on the layer, so only the mean of many is a prediction. A state's shares are as the DFT code divides it among the atoms, and another division would give other shares.", "zero_of_the_shifts": "The blank only adds HfO₂ to HfO₂, which should shift nothing, yet its vacuum step lies 0.26 ± 0.05 V from that of the stack with no layer, for an unknown cause. So the zero of these shifts is unsure by about that much, and those from the blank were mostly more negative than the measured ones.", "threshold_shift_of_all_cells_V": {"mean": -0.624, "standard_error": 0.077, "cells": 123, "mean_from_the_stack_with_no_layer": -0.378}, "r2SCAN": {"vacuum_step_hafnia_less_silica_eV": -1.352, "slab_gap_eV": 1.904, "highest_filled_state_shares": {"O": 0.94, "Si": 0.05, "Hf": 0.0, "Sn": 0.0, "Sr": 0.01}, "lowest_empty_state_shares": {"O": 0.56, "Si": 0.02, "Hf": 0.05, "Sn": 0.36, "Sr": 0.01}, "threshold_shift_V": -0.489, "largest_force_left_eV_per_angstrom": 0.59, "dopants": {"Sn": {"effective_coordination_number": 4.22, "oxygen_bond_angstrom": 1.991, "share_of_its_oxygens_on_Si": 0.41, "share_of_its_oxygens_on_Hf": 0.59}, "Sr": {"effective_coordination_number": 5.38, "oxygen_bond_angstrom": 2.566, "share_of_its_oxygens_on_Si": 0.48, "share_of_its_oxygens_on_Hf": 0.62}}, "Si_O_Si_bridges": 42, "oxygens_on_one_Si": 12, "O_O_bonds": 0}, "structure_from_the_learned_potentials": {"cell_angstrom": [10.5, 10.5, 30.0], "elements": "O Si O Si O O Si Si O Si O Si O O O O Si O O O O Si Si O O O Si O O O O O Si O O O O Si O O O O Si O O Si Si Si O O O Si O O Si O O O O O O Si Si O O O O O Si Si Si Si O Hf O O Hf O O O Hf Hf O O O Hf O Hf O Hf O O Hf O O O O Hf O O O O O Hf Hf O O Hf Hf O O Hf Hf O Hf O O Hf O O O O O O O O Hf O Hf O Hf O O O O O O Hf O O O Hf Hf Hf O Sn O Sr O Sn O O O Sn Sr Sr O O O Sn O O Sr O", "tags": "00111000011111000101011110011001010101110110101111110011011000000000001111222222211212111121222212111111212122222222212111122221112212121111211111111111111111111111", "positions_angstrom": [[10.264, 2.8, 5.758], [2.263, 7.018, 7.303], [2.786, 4.736, 13.417], [8.95, 7.771, 13.924], [3.724, 6.745, 11.333], [3.798, 2.827, 8.548], [10.419, 5.594, 7.798], [8.931, 3.667, 6.267], [3.517, 6.931, 6.3], [2.638, 5.729, 14.755], [4.204, 1.154, 10.42], [3.737, 2.697, 10.166], [7.302, 3.317, 10.325], [3.966, 9.064, 10.143], [2.628, 7.058, 8.883], [5.298, 7.05, 8.124], [6.586, 6.3, 8.716], [10.18, 8.582, 13.235], [7.691, 7.498, 8.781], [9.054, 6.422, 10.865], [1.378, 5.684, 7.12], [0.558, 9.942, 13.043], [3.138, 8.862, 14.289], [9.492, 2.199, 10.206], [0.462, 10.497, 11.507], [4.754, 1.205, 6.606], [3.985, 2.627, 6.943], [6.182, 10.062, 11.206], [10.396, 0.405, 14.148], [5.816, 10.239, 8.577], [1.142, 0.468, 6.389], [4.134, 5.616, 15.437], [9.658, 3.0, 8.829], [6.061, 0.936, 18.28], [2.437, 2.69, 6.395], [0.975, 2.88, 13.037], [10.167, 6.987, 8.575], [6.234, 4.306, 11.014], [4.782, 3.753, 10.741], [4.664, 8.934, 13.67], [7.506, 3.908, 5.481], [1.538, 8.283, 10.787], [5.032, 10.258, 10.087], [3.308, 9.922, 7.699], [0.782, 5.262, 11.853], [5.055, 7.336, 6.536], [0.552, 9.45, 10.262], [9.073, 7.474, 9.641], [6.37, 5.753, 10.252], [8.98, 7.861, 15.534], [9.506, 8.934, 10.116], [9.693, 5.519, 12.048], [1.452, 8.335, 6.795], [1.031, 9.946, 8.795], [3.024, 7.726, 10.334], [2.421, 3.248, 10.983], [5.306, 8.948, 6.313], [9.211, 6.233, 13.423], [6.427, 4.309, 12.641], [5.923, 6.235, 5.671], [10.247, 4.506, 8.981], [1.723, 9.815, 7.374], [6.281, 4.722, 6.242], [6.855, 5.044, 7.732], [4.933, 3.802, 6.314], [8.547, 2.899, 7.65], [9.44, 5.187, 6.577], [0.447, 2.175, 8.244], [0.943, 2.064, 6.674], [4.836, 10.209, 7.271], [1.79, 4.043, 12.291], [8.468, 2.741, 11.307], [4.133, 4.939, 20.899], [7.679, 7.391, 17.114], [0.598, 6.47, 24.456], [0.593, 8.911, 24.517], [9.347, 2.523, 24.094], [2.343, 6.519, 22.497], [4.093, 6.468, 24.454], [2.344, 1.271, 22.513], [2.344, 7.765, 24.086], [2.453, 2.759, 20.501], [5.352, 3.961, 18.215], [9.344, 9.244, 22.704], [7.336, 5.314, 20.854], [5.846, 2.523, 24.095], [8.516, 9.171, 17.961], [5.873, 0.637, 20.232], [2.932, 9.36, 15.784], [2.622, 6.078, 20.01], [5.841, 6.523, 22.496], [9.336, 6.409, 18.14], [0.597, 5.106, 22.979], [2.344, 3.989, 22.697], [7.595, 8.911, 24.519], [0.595, 3.668, 24.513], [7.743, 10.454, 20.914], [9.344, 7.767, 24.087], [9.294, 3.944, 19.453], [5.898, 9.109, 19.581], [0.662, 5.8, 20.717], [6.448, 0.877, 14.348], [6.229, 6.61, 18.709], [9.26, 5.875, 20.05], [4.095, 10.358, 22.995], [2.909, 6.781, 18.155], [9.347, 6.519, 22.5], [5.809, 3.901, 20.106], [7.596, 10.359, 22.997], [5.846, 3.994, 22.7], [7.596, 1.226, 24.472], [2.345, 2.521, 24.095], [0.595, 10.358, 22.996], [9.348, 3.989, 22.695], [7.598, 5.105, 22.976], [0.598, 1.224, 24.472], [4.093, 8.91, 24.515], [9.255, 2.209, 20.488], [4.096, 1.224, 24.47], [2.174, 1.282, 19.231], [4.129, 7.482, 20.286], [7.185, 2.493, 20.458], [0.413, 10.411, 20.949], [5.846, 9.248, 22.708], [7.598, 3.668, 24.51], [5.845, 1.275, 22.513], [5.844, 7.766, 24.086], [3.296, 9.594, 18.352], [9.383, 9.45, 19.798], [7.098, 5.803, 15.991], [4.094, 5.105, 22.978], [2.344, 9.244, 22.704], [8.309, 7.779, 20.378], [9.346, 1.27, 22.514], [1.39, 5.582, 15.717], [7.593, 6.471, 24.45], [4.026, 10.358, 20.946], [2.23, 9.961, 19.996], [0.578, 2.792, 21.05], [4.547, 2.362, 20.391], [4.094, 3.666, 24.511], [7.165, 2.766, 14.037], [4.557, 8.09, 18.212], [6.258, 7.397, 20.531], [2.28, 4.22, 19.196], [7.859, 0.61, 17.299], [2.134, 9.695, 13.315], [0.982, 7.896, 16.879], [5.943, 8.352, 16.783], [6.338, 9.896, 13.142], [9.295, 0.941, 18.963], [7.92, 1.738, 12.404], [7.476, 8.271, 13.342], [0.205, 2.24, 14.697], [5.157, 6.498, 13.107], [3.512, 1.052, 16.967], [0.722, 8.67, 19.223], [2.742, 7.264, 14.154], [1.355, 2.327, 16.235], [5.569, 4.727, 16.467], [5.754, 3.122, 15.386], [8.885, 2.962, 14.998], [0.452, 4.192, 17.534], [9.058, 4.032, 12.098]]}, "structure_after_r2SCAN": {"cell_angstrom": [10.5, 10.5, 30.0], "elements": "O Si O Si O O Si Si O Si O Si O O O O Si O O O O Si Si O O O Si O O O O O Si O O O O Si O O O O Si O O Si Si Si O O O Si O O Si O O O O O O Si Si O O O O O Si Si Si Si O Hf O O Hf O O O Hf Hf O O O Hf O Hf O Hf O O Hf O O O O Hf O O O O O Hf Hf O O Hf Hf O O Hf Hf O Hf O O Hf O O O O O O O O Hf O Hf O Hf O O O O O O Hf O O O Hf Hf Hf O Sn O Sr O Sn O O O Sn Sr Sr O O O Sn O O Sr O", "tags": "00111000011111000101011110011001010101110110101111110011011000000000001111222222211212111121222212111111212122222222212111122221112212121111211111111111111111111111", "positions_angstrom": [[10.264, 2.8, 5.758], [2.263, 7.018, 7.303], [2.664, 4.904, 13.223], [9.124, 8.001, 13.658], [3.744, 6.588, 11.226], [3.798, 2.827, 8.548], [10.419, 5.594, 7.798], [8.931, 3.667, 6.267], [3.517, 6.931, 6.3], [2.633, 6.143, 14.328], [4.066, 1.083, 10.377], [3.707, 2.657, 10.14], [7.281, 3.398, 10.328], [4.182, 8.956, 10.224], [2.628, 7.058, 8.883], [5.298, 7.05, 8.124], [6.586, 6.3, 8.716], [10.542, 8.679, 13.214], [7.691, 7.498, 8.781], [8.904, 6.321, 10.764], [1.378, 5.684, 7.12], [0.725, 10.15, 12.988], [3.419, 9.142, 14.029], [9.457, 2.225, 10.234], [0.54, 10.591, 11.44], [4.754, 1.205, 6.606], [3.985, 2.627, 6.943], [6.284, 10.376, 11.167], [10.423, 0.556, 14.087], [5.816, 10.239, 8.577], [1.142, 0.468, 6.389], [4.111, 5.991, 15.033], [9.658, 3.0, 8.829], [5.785, 1.725, 17.681], [2.437, 2.69, 6.395], [0.987, 2.902, 12.835], [10.167, 6.987, 8.575], [6.16, 4.346, 11.016], [4.802, 3.572, 10.854], [4.928, 9.372, 13.423], [7.506, 3.908, 5.481], [1.693, 8.373, 10.824], [5.066, 10.295, 10.089], [3.308, 9.922, 7.699], [0.659, 5.254, 11.665], [5.055, 7.336, 6.536], [0.626, 9.448, 10.271], [9.071, 7.462, 9.625], [6.267, 5.774, 10.238], [9.023, 8.128, 15.243], [9.592, 8.854, 10.22], [9.611, 5.523, 11.968], [1.452, 8.335, 6.795], [1.031, 9.946, 8.795], [3.112, 7.691, 10.31], [2.387, 3.321, 10.832], [5.306, 8.948, 6.313], [9.221, 6.415, 13.258], [6.433, 4.506, 12.615], [5.923, 6.235, 5.671], [10.247, 4.506, 8.981], [1.723, 9.815, 7.374], [6.281, 4.722, 6.242], [6.855, 5.044, 7.732], [4.933, 3.802, 6.314], [8.547, 2.899, 7.65], [9.44, 5.187, 6.577], [0.447, 2.175, 8.244], [0.943, 2.064, 6.674], [4.836, 10.209, 7.271], [1.757, 4.125, 12.11], [8.401, 2.768, 11.287], [3.959, 5.788, 20.327], [7.645, 7.817, 16.722], [0.377, 7.252, 23.877], [0.372, 9.694, 23.939], [9.126, 3.306, 23.516], [2.123, 7.301, 21.919], [3.872, 7.251, 23.876], [2.124, 2.054, 21.935], [2.123, 8.547, 23.508], [2.155, 3.48, 20.028], [5.05, 4.597, 17.792], [9.123, 10.026, 22.126], [7.068, 6.068, 20.265], [5.626, 3.306, 23.516], [8.618, 9.634, 17.32], [5.667, 1.407, 19.737], [3.372, 9.361, 15.614], [2.397, 6.827, 19.458], [5.62, 7.305, 21.918], [9.232, 6.936, 17.676], [0.376, 5.888, 22.4], [2.124, 4.772, 22.119], [7.375, 9.694, 23.941], [0.374, 4.45, 23.935], [7.574, 11.203, 20.34], [9.124, 8.55, 23.509], [8.994, 4.554, 18.887], [5.846, 9.903, 18.863], [0.448, 6.423, 20.222], [6.981, 1.062, 14.698], [5.958, 7.336, 18.042], [9.056, 6.438, 19.591], [3.874, 11.14, 22.417], [2.731, 7.466, 17.6], [9.127, 7.302, 21.922], [5.567, 4.611, 19.674], [7.375, 11.142, 22.419], [5.626, 4.776, 22.122], [7.375, 2.009, 23.894], [2.124, 3.304, 23.517], [0.374, 11.14, 22.417], [9.128, 4.772, 22.117], [7.377, 5.888, 22.398], [0.377, 2.007, 23.893], [3.872, 9.692, 23.937], [8.972, 2.738, 19.832], [3.875, 2.006, 23.892], [1.999, 1.969, 18.791], [3.933, 8.326, 19.63], [6.947, 3.184, 19.916], [0.138, 11.209, 20.309], [5.625, 10.03, 22.129], [7.378, 4.451, 23.931], [5.625, 2.058, 21.935], [5.623, 8.548, 23.508], [3.079, 10.345, 17.854], [9.242, 10.067, 19.281], [6.961, 6.355, 15.489], [3.874, 5.888, 22.4], [2.123, 10.027, 22.126], [8.088, 8.426, 19.707], [9.125, 2.053, 21.936], [1.352, 6.193, 15.268], [7.372, 7.254, 23.872], [3.877, 11.072, 20.377], [2.06, 10.63, 19.521], [0.265, 3.456, 20.385], [4.3, 3.09, 19.874], [3.873, 4.449, 23.933], [7.32, 3.12, 14.025], [4.277, 8.824, 17.496], [6.001, 8.126, 19.9], [2.065, 4.963, 18.703], [7.148, 0.471, 16.983], [2.311, 10.156, 13.366], [0.806, 8.464, 16.41], [6.16, 9.292, 16.301], [6.677, 10.359, 13.079], [8.796, 1.442, 18.214], [7.788, 1.787, 12.434], [7.774, 8.694, 13.004], [0.22, 2.437, 14.532], [5.458, 6.924, 12.741], [3.446, 2.006, 16.788], [0.609, 9.2, 18.866], [2.945, 7.625, 13.63], [1.362, 2.844, 15.991], [5.527, 5.206, 16.069], [5.836, 3.467, 15.222], [9.005, 3.326, 15.01], [0.226, 4.78, 17.002], [8.967, 4.013, 12.216]]}, "run_times": ["melt and quench of 2 cells with the learned potential PET-MAD, 64 runs (164 atoms): 2,154 to 6,388 s each on 4 vCPUs (AMD EPYC, Intel Xeon).", "r²SCAN relaxation, 127 runs (164 atoms): 113 to 1,072 s each on 16 vCPUs (AMD EPYC, Intel Xeon).", "HSE06 single point, 3 runs (164 atoms): 432 to 1,224 s each on 16 vCPUs (AMD EPYC, Intel Xeon)."]}